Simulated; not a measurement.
{"formula": "La3InGe2", "space_group": "Immm", "property": "Bader charges", "method": {"name": "r²SCAN, with Bader's analysis of the density", "program": "our DFT code", "known_error": "In our tests on over 100 crystals, our DFT code's and VASP's mean charges of an element differed by 0.01 e in the median, and by about 0.3 e at most, in perchlorates, where our DFT code's match a calculation with all the electrons."}, "notes": ["Sites are numbered by element in the order of the structure's list, and are given only where an element's atoms differ by 0.05 e or more.", "A Bader charge is not an oxidation state: in a salt it's usually smaller, and in an alloy it also counts how the atoms share the space.", "Our own script averages the atoms' charges, and gives any maximum of the density on a bond between two like atoms of a non-metal or metalloid to those atoms.", "Electrons between the atoms, as in an electride, count as an atom's unless the density has a maximum there."], "caution": "The crystal's structure or ground state is in some doubt; see the notes after the results.", "structure": {"cell": {"a": 4.549, "b": 4.674, "c": 16.357}, "sites": [["La", "2a", 0, 0, 0], ["La", "4j", 0.5, 0, 0.3266], ["In", "2c", 0.5, 0.5, 0], ["Ge", "4j", 0.5, 0, 0.1393]], "relaxed_in": "r²SCAN", "starting_structure": "a calculated one from the Alexandria database"}, "values": {"mean_charges_e": {"La": 1.34, "In": -0.66, "Ge": -1.68}, "charges_of_unlike_sites_e": {"La1": 1.26, "La2": 1.38}, "mean_basin_volumes_Å3": {"La": 25.2, "In": 29.3, "Ge": 34.5}}, "ground_state": {"method": "r²SCAN", "program": "our DFT code", "energy_above_hull_meV_per_atom": 108, "magnetic_order": "ferromagnetic", "kind_of_order_is_decided_in_this_method": false}, "notes_on_the_results": {"notes": ["The remaining notes are on the crystal's structure and ground state.", "The magnetic order is undecided, since the lowest states are too close to rank with confidence. DFT often gives a metal weak moments that the real one lacks, so this one's may not be real."]}, "run_times": {"this_property": ["Our DFT code, r²SCAN single point with Bader charges (6 atoms, 512 k-points, spin-polarised): 2.5 min on 4 vCPUs (Intel Xeon)."]}}